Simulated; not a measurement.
{"formula": "NaMnF3", "space_group": "Pnma", "property": "dielectric response", "method": {"name": "r²SCAN+U (U = 1.7 eV on Mn) finite displacements for the vibrations and the Born charges, by forces and Berry phases, and HSE06 perturbation theory for the electronic permittivity, at 0 K, in its magnetic order", "program": "dft", "known_error": "In our tests of this method on magnetic insulators in which HSE06 gave a value, most of them with a U, the electronic permittivity was typically 5% from the measured one (12 crystals, whose mean errors reached 10%), and the static one typically 7% (15, many measured at room temperature, whose mean errors reached 21%)."}, "notes": ["Perturbation theory here doesn't take r²SCAN with spin, so the electronic permittivity is HSE06's, on the same structure.", "The indices and the reflectance, at normal incidence, hold well below the gap and above the vibrations, and the polarisability is by Clausius and Mossotti's relation. A single permittivity is a mean over directions, and the single index and the reflectance follow from the mean electronic permittivity. The principal indices are listed lowest first, and the birefringence is their spread.", "Tensors have x along a and y in the plane of a and b, and a Born tensor is that of the atom at its site's listed position, with a row for each direction of the field. An element's sites are numbered in the structure's order.", "The listed frequencies are harmonic, at Γ and transverse, with each degenerate set given once. Stability away from Γ wasn't calculated.", "The remaining notes are on the crystal's structure and ground state.", "In our tests on five chlorides and bromides, the gap in r²SCAN with a U was up to 1.5 eV too narrow. We have tested no fluoride, whose gap may be several eV too narrow.", "r²SCAN+U can choose the wrong magnetic order, or give one to a crystal that really has none."], "caution": "Some of these results are doubtful; see the notes after them.", "structure": {"cell": {"a": 5.756, "b": 7.968, "c": 5.506}, "sites": [["Na", "4c", 0.0616, 0.25, 0.5182], ["Mn", "4a", 0, 0, 0], ["F", "4c", 0.4428, 0.25, 0.3757], ["F", "8d", 0.1951, 0.5656, 0.3098]], "relaxed_in": "r²SCAN+U (U = 1.7 eV on Mn)", "starting_structure": "a measured one from the Crystallography Open Database"}, "values": {"static_permittivity": null, "electronic_permittivity": 2.11, "ionic_permittivity": null, "refractive_index": 1.45, "principal_refractive_indices": [1.452, 1.453, 1.455], "birefringence": 0.002, "reflectance_below_the_gap": 0.034, "electronic_polarisability_Å3_per_formula_unit": 4.08, "static_permittivity_tensor": null, "electronic_permittivity_tensor": [[2.12, 0, 0], [0, 2.11, 0], [0, 0, 2.11]], "born_charges_e": [{"site": "Na", "mean": 1.08, "tensor": [[1.08, 0, -0.03], [0, 1.08, 0], [-0.01, 0, 1.08]]}, {"site": "Mn", "mean": 2.29, "tensor": [[2.31, -0.04, 0.06], [-0.08, 2.27, 0.08], [-0.09, -0.12, 2.28]]}, {"site": "F1", "mean": -1.12, "tensor": [[-0.83, 0, 0.01], [0, -1.61, 0], [-0.03, 0, -0.91]]}, {"site": "F2", "mean": -1.12, "tensor": [[-1.28, 0.03, -0.39], [0.03, -0.87, 0], [-0.38, -0.01, -1.22]]}], "infrared_active_frequencies_cm-1": [16, 96, 118, 119, 132, 152, 155, 180, 186, 191, 201, 214, 233, 235, 248, 267, 278, 279, 309, 315, 353, 358, 382, 384, 397], "permittivity_that_each_adds": null, "other_optical_frequencies_cm-1": [59, 90, 90, 92, 113, 126, 138, 139, 140, 158, 159, 187, 199, 202, 204, 215, 225, 227, 260, 260, 267, 275, 278, 288, 291, 299, 307, 354, 391, 417, 455, 468], "highest_polar_longitudinal_frequency_cm-1": 501}, "measured": ["Measured: refractive index 1.425 (powder, at 589 nm, grain immersion in white light).", "Measured: refractive index 1.425 (distorted perovskite, at 589 nm)."], "ground_state": {"method": "r²SCAN+U", "program": "dft", "energy_above_hull_meV_per_atom": 0, "magnetic_order": "antiferromagnetic"}, "notes_on_the_results": {"notes": ["The static permittivity is too unsure to count as a result. A polar vibration, at 16 cm⁻¹, is too near zero to tell whether the crystal would distort, since for such a vibration a real frequency under 29 cm⁻¹ can't be told from an imaginary one. As calculated, the static permittivity would be 7.51 along a, 185 along b and 7.47 along c, with a mean of 66.7. The polar vibrations' mean frequency, weighted by what each adds and taken over inverse squares, is only roughly 17 cm⁻¹.", "The lowest optical vibration's kinetic energy is 68% F, 19% Na and 13% Mn, and the highest one's 100% F.", "The structure's symmetry forbids piezoelectricity.", "For comparison, the crystal was relaxed again and calculated wholly in PBEsol, with a U of 3.9 eV on Mn. Its volume there is 1.2% larger. Its gap on the k-mesh is then 3.72 eV. That gives a mean electronic permittivity of 2.28 and no firm static one, with the lowest vibration at 10 cm⁻¹. That relaxation, and any run in PBEsol with phonons or Berry phases, count in this record's times, but not in its values."]}, "run_times": {"this_property": ["r²SCAN+U finite-difference Γ-point phonons with their ground state (20 atoms, 36 k-points, spin-polarised): 1.8 min on 16 vCPUs (AMD EPYC).", "r²SCAN+U single point with Berry-phase polarisation (20 atoms, 48 k-points, spin-polarised): 18 s on 4 vCPUs (AMD EPYC).", "r²SCAN+U single point with Berry-phase polarisation, 17 runs (20 atoms, 48 k-points, spin-polarised): 11 to 19 s each on 16 vCPUs, summing to 4.2 min.", "HSE06 single point (20 atoms, 12 k-points, spin-polarised): 21 s on 16 vCPUs (AMD EPYC).", "HSE06 DFPT permittivity and Born charges with their ground state (20 atoms, 12 k-points, further k-points of its own for the field's response, spin-polarised): 5.4 min on 16 vCPUs (AMD EPYC).", "PBEsol+U single point (20 atoms, 36 k-points, spin-polarised): 12 s on 4 vCPUs (AMD EPYC).", "PBEsol+U single point (20 atoms, 150 k-points, spin-polarised): 12 s on 16 vCPUs (AMD EPYC).", "PBEsol+U relaxation (20 atoms, 36 k-points, spin-polarised, 5 steps): 9 s on 16 vCPUs (AMD EPYC).", "PBEsol+U single point with band energies, 2 runs (20 atoms, 150 k-points, spin-polarised): 11 s (bands at 20 k-points) and 15 s (bands at 93 k-points) on 16 vCPUs (AMD EPYC).", "PBEsol+U DFPT Γ-point phonons, permittivity and Born charges with their ground state (20 atoms, 36 k-points, further k-points of its own for the field's response, spin-polarised): 94 s on 16 vCPUs (AMD EPYC).", "Together these used 3.8 vCPU-hours."]}}